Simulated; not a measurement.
{"formula": "CaLaMgGa", "space_group": "F-43m", "property": "relaxed structure and formation energy", "method": {"name": "r²SCAN", "program": "dft", "known_error": "On alloys and other crystals with few anions or none in our tests, it missed measured formation enthalpies by 0.05 eV per atom and volumes by 1.5% on average. Its competing phases and elements may have used any of our builds. Put on one zero, their energies agreed within 0.13 meV per atom in nine of ten, but about one magnetic run in fifty ended in another state."}, "notes": ["A learned potential took the relaxation's first steps, and DFT finished it. No distortion of lower symmetry was looked for, except any that an order of spins or orbitals brings, so the crystal may be unstable against one.", "The hull is built from a list of measured and predicted phases of these elements, in the same method. Most of those were relaxed by a learned potential and then loosely by DFT, which in a few left the potential's cell as it was.", "The states at the Fermi level are averaged over about 0.1 eV.", "Our list of phases has no other structure of this formula, so none was compared."], "values": {"formation_energy_eV_per_atom": -0.349, "energy_above_hull_meV_per_atom": 79, "cohesive_energy_eV_per_atom": 2.99, "band_gap_eV": 0.0, "states_at_fermi_level_per_eV_per_atom": 0.41, "unenhanced_sommerfeld_coefficient_mJ_per_K2_per_mol_of_atoms": 0.97, "density_g_per_cm3": 4.07, "volume_Å3_per_atom": 27.82, "magnetic_order": "none", "dimensions_of_bonding": 3, "is_polar": false, "nearest_neighbours_Å": {"Ca–Ga": 3.31, "Ca–Mg": 3.31, "La–Mg": 3.31}, "neighbours": {"Ca": "4 Mg at 3.31 Å, 4 Ga at 3.31 Å and 6 La at 3.82 Å", "La": "4 Mg at 3.31 Å, 4 Ga at 3.31 Å and 6 Ca at 3.82 Å", "Mg": "4 La at 3.31 Å and 4 Ca at 3.31 Å", "Ga": "4 Ca at 3.31 Å and 4 La at 3.31 Å"}, "shortest_distances_of_other_pairs_Å": {"Mg–Ga": 3.82}, "lowest_mixture_of_other_formulas": [{"formula": "CaLaGa", "space_group": "P6_3/mmc", "share_of_atoms": 0.5, "formation_energy_eV_per_atom": -0.516, "structure_is_from": "Alexandria"}, {"formula": "CaMg2", "space_group": "P6_3/mmc", "share_of_atoms": 0.25, "formation_energy_eV_per_atom": -0.131, "structure_is_from": "the Materials Project"}, {"formula": "LaMgGa", "space_group": "P-62m", "share_of_atoms": 0.25, "formation_energy_eV_per_atom": -0.548, "structure_is_from": "the Materials Project"}], "energy_above_that_mixture_meV_per_atom": 79}, "structure": {"cell": {"a": 7.635}, "sites": [["Ca", "4a", 0, 0, 0], ["La", "4b", 0.5, 0.5, 0.5], ["Mg", "4c", 0.25, 0.25, 0.25], ["Ga", "4d", 0.75, 0.75, 0.75]], "relaxed_in": "r²SCAN", "before_relaxation": {"source": "a calculated one from the Alexandria database", "space_group": "F-43m", "cell": {"a": 7.644}, "sites": [["Ca", "4a", 0, 0, 0], ["La", "4b", 0.5, 0.5, 0.5], ["Mg", "4c", 0.25, 0.25, 0.25], ["Ga", "4d", 0.75, 0.75, 0.75]]}}, "notes_on_the_results": {"notes": ["The formation energy is relative to fcc Ca, double hcp La, hcp Mg and α-Ga.", "No lower state came from starting with parallel or opposed spins."]}, "run_times": {"relaxation_and_ground_state": ["The learned potential PET-MAD, first guess at the structure, which DFT may not use (4 atoms): 9 s on 4 vCPUs (AMD EPYC).", "r²SCAN single point, 8 runs: from 5 s (4 atoms, 432 k-points, light settings) to 18 s (8 atoms, 256 k-points, spin-polarised, light settings) on 4 vCPUs (AMD EPYC), summing to 78 s.", "r²SCAN relaxation, 2 runs (4 atoms, 4 steps): 8 s (7×7×7 k-mesh) and 16 s (12×12×12 k-mesh) on 4 vCPUs (AMD EPYC).", "r²SCAN single point with band energies (4 atoms, 432 k-points, bands at 72 k-points): 11 s on 4 vCPUs (AMD EPYC).", "Together these used 8.1 vCPU-minutes."]}}